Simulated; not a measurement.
{"formula": "Ca2RuN3", "space_group": "Cmce", "property": "electric field gradients and quadrupole couplings", "method": {"name": "r²SCAN", "program": "dft", "known_error": "In our tests on 74 crystals, none a known magnet or with a U, 83 quadrupole couplings lay typically 10% from the measured ones, but small ones can be far off, and in four salts with nearly degenerate d orbitals Fe's Mössbauer splittings were mostly 1.6 to 3 times too large."}, "notes": ["The gradients are for atoms at rest. Vzz is the tensor's principal value of largest size. A coupling is the size of eQVzz/h, for the isotope's tabulated quadrupole moment Q (Stone, IAEA, INDC(NDS)-0833, 2021). A site's number counts its element's sites in the structure's order.", "The gradients are those of the magnetic state, whose order, uneven filling of the orbitals or slight distortion can give a site a gradient or an asymmetry that the structure's symmetry forbids. Where it makes a site's atoms differ, the largest is given. An NQR line leaves out the hyperfine field of that order, which would split it."], "caution": "Some of these results are doubtful; see the notes after them.", "structure": {"cell": {"a": 5.521, "b": 10.727, "c": 11.76}, "sites": [["Ca", "8f", 0, 0.0456, 0.1441], ["Ca", "8f", 0, 0.1365, 0.5762], ["Ru", "8f", 0, 0.2467, 0.3432], ["N", "8e", 0.25, 0.3006, 0.25], ["N", "8f", 0, 0.0723, 0.362], ["N", "8f", 0, 0.1544, 0.9726]], "relaxed_in": "r²SCAN", "starting_structure": "a calculated one from the Materials Project"}, "values": {"sites": {"Ca1": {"Vzz_1e21_V_per_m2": -3.71, "asymmetry": 0.15, "isotope": "43Ca", "quadrupole_coupling_size_MHz": 3.66, "highest_NQR_line_MHz": 0.782}, "Ca2": {"Vzz_1e21_V_per_m2": 2.61, "asymmetry": 0.96, "isotope": "43Ca", "quadrupole_coupling_size_MHz": 2.57, "highest_NQR_line_MHz": 0.496}, "Ru": {"Vzz_1e21_V_per_m2": 5.44, "asymmetry": 0.31, "isotope": "101Ru", "quadrupole_coupling_size_MHz": 60.5, "highest_NQR_line_MHz": 17.8}, "N1": {"Vzz_1e21_V_per_m2": 1.86, "asymmetry": 0.96, "Vzz_axis": "at 18° to its shortest bond (to Ru)", "isotope": "14N", "quadrupole_coupling_size_MHz": 0.921, "highest_NQR_line_MHz": 0.912}, "N2": {"Vzz_1e21_V_per_m2": 1.09, "asymmetry": 0.06, "Vzz_axis": "along b (towards a neighbouring Ru)", "isotope": "14N", "quadrupole_coupling_size_MHz": 0.537, "highest_NQR_line_MHz": 0.41}, "N3": {"Vzz_1e21_V_per_m2": 1.98, "asymmetry": 0.38, "Vzz_axis": "towards a neighbouring Ru", "isotope": "14N", "quadrupole_coupling_size_MHz": 0.981, "highest_NQR_line_MHz": 0.829}}}, "ground_state": {"method": "r²SCAN", "program": "dft", "energy_above_hull_meV_per_atom": 109, "magnetic_order": "antiferromagnetic", "kind_of_order_is_decided_in_this_method": false}, "notes_on_the_results": {"notes": ["By Löwdin's projections, N1's p orbital along the axis of Vzz holds 1.25 electrons, and the two across it 1.41 each on average; N2's p orbital along the axis of Vzz holds 1.31 electrons, and the two across it 1.44 each on average; N3's p orbital along the axis of Vzz holds 1.27 electrons, and the two across it 1.45 each on average. These counts move charge from anions to cations, so they compare only between sites with like neighbours, and to about 0.03 electron. In our tests an imbalance of under 0.2 electron followed the gradient poorly.", "At Ca1, Ca2 and Ru, a coarser mesh of k-points may change the gradient by up to a quarter, or by 0.04 × 10²¹ V/m² where it is small.", "Where the asymmetry is near 1, Vzz's sign and axis say little.", "The remaining notes are on the crystal's structure and ground state.", "The magnetic order is undecided, since the lowest states are too close to rank with confidence. DFT often gives a metal weak moments that the real one lacks, so this one's may not be real."]}, "run_times": {"this_property": ["r²SCAN single point with electric field gradients, 2 runs (48 atoms, spin-polarised): 3.4 min (160 k-points) and 3.8 min (84 k-points) on 16 vCPUs (Intel Xeon).", "r²SCAN single point (48 atoms, 144 k-points, spin-polarised): 7.0 min on 16 vCPUs (Intel Xeon).", "Together these used 3.8 vCPU-hours."]}}